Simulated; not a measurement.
{"formula": "MnSb2N4H8S4", "space_group": "C2/c", "property": "Bader charges", "method": {"name": "r²SCAN+rVV10, with Bader's analysis of the density", "program": "our DFT code", "known_error": "In our tests on over 100 crystals, our DFT code's and VASP's mean charges of an element differed by 0.01 e in the median, and by about 0.3 e at most, in perchlorates, where our DFT code's match a calculation with all the electrons."}, "notes": ["Sites are numbered by element in the order of the structure's list, and are given only where an element's atoms differ by 0.05 e or more.", "A Bader charge is not an oxidation state: in a salt it's usually smaller, and in an alloy it also counts how the atoms share the space.", "Our own script averages the atoms' charges, and gives any maximum of the density on a bond between two like atoms of a non-metal or metalloid to those atoms.", "The values leave out spin–orbit coupling.", "The remaining notes are on the crystal's structure and ground state.", "Without a U, the gap in r²SCAN+rVV10 of a compound with moments on an open d shell can be several times too narrow.", "r²SCAN+rVV10 can choose the wrong magnetic order, or give one to a crystal that really has none."], "structure": {"cell": {"a": 19.521, "b": 4.354, "c": 11.715, "beta": 92.6}, "sites": [["Mn", "4a", 0, 0, 0], ["Sb", "8f", 0.1973, 0.1344, 0.1397], ["N", "8f", 0.0352, 0.3629, 0.3789], ["N", "8f", 0.0682, 0.3669, 0.9269], ["H", "8f", -0.009, 0.4367, 0.3377], ["H", "8f", 0.0658, 0.2674, 0.3195], ["H", "8f", 0.0975, 0.2732, 0.8653], ["H", "8f", 0.1008, 0.4482, 0.9906], ["S", "8f", 0.0947, 0.1707, 0.6538], ["S", "8f", 0.2055, 0.2512, 0.3458]], "relaxed_in": "r²SCAN+rVV10", "starting_structure": "a measured one from the Crystallography Open Database"}, "values": {"mean_charges_e": {"Mn": 1.41, "Sb": 1.22, "N": -0.82, "H": 0.41, "S": -0.96}, "charges_of_unlike_sites_e": {"S1": -1.04, "S2": -0.87}, "mean_basin_volumes_Å3": {"Mn": 11.2, "Sb": 24.4, "N": 11.8, "H": 3.1, "S": 29.2}}, "ground_state": {"method": "r²SCAN+rVV10", "program": "our DFT code", "energy_above_hull_meV_per_atom": 109, "magnetic_order": "antiferromagnetic"}, "run_times": {"this_property": ["Our DFT code, r²SCAN+rVV10 single point with Bader charges (38 atoms, 80 k-points, spin-polarised): 90 s on 16 vCPUs (AMD EPYC)."]}}